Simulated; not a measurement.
{"property": "hyperfine couplings of a paramagnetic defect, as ESR and ENDOR would see them", "host": "bulk hexagonal BN", "formula": "BN", "defect": "a vacancy of B", "symbol": "v_B", "charge": 0, "spin_S": "1/2", "method": "Every coupling is calculated by DFT, and not measured, in the plane-wave PAW program VASP 6.6.1 (a patched build), with the tensors as in Szász, Hornos, Marsman and Gali (Phys. Rev. B 88, 075202). Each is under its method's name: the screened hybrid HSE06; DD-PBE0, an unscreened hybrid with a share of 1/ε∞ = 0.262 of exact exchange (with ε∞ from r²SCAN in our DFT code); the meta-GGA r²SCAN; or the GGA PBEsol. With less exact exchange a trapped carrier tends to spread further. The cell has 168 sites, on the measured lattice (Wyckoff, Crystal Structures, volume 1, 1963), with the Γ point alone, a cutoff of 400 eV and the PAW files B and N. The starting structure and the spin came from an earlier search over sites, shapes and spins, in r²SCAN and HSE06 in our DFT code. HSE06 relaxed it at that spin, aiming at forces under 0.05 eV/Å. Each method was then made self-consistent at that one structure and spin, from HSE06's orbitals. The contact term includes VASP's perturbative term for the core's polarisation at B and N, which VASP finds with a GGA's potential in every method. The calculation is scalar-relativistic, with no spin–orbit coupling, and so has no g shift and no orbital term. It has no vibrations either. Nuclear spins, moments and abundances are from EasySpin's table, after Stone (IAEA INDC(NDS)-0658 and 0650).", "lab_check": "For nuclei other than transition-metal guests' own, the method passed its check against 73 measured couplings of 45 centres: HSE06's median error in a coupling's size was 7%, with 65 within 30%. DD-PBE0's was 7%, r²SCAN's 10% and PBEsol's 19%. HSE06's median error in 16 measured quadrupole couplings' sizes was 8%, and 58 of 71 centres had the point group of their source's model. Signs weren't checked, and many of the measured values were read from abstracts or from others' tables. Another 8 measured centres have no finished calculation.", "known_error": "In tests in HSE06 on a few centres, the largest coupling of the atom with the most spin changed by up to 7% in a cell twice as large (5 centres, in SiC, AlN, Si₃N₄ and HfO₂), by up to 3% with a higher cutoff and finer grids (9 centres), and by under 1% when relaxed further (10). In the first two of those tests, weaker couplings changed by up to 11% and 6%. All of those were at the Γ point. For five more centres in smaller cells of InGaZnO₄, In₂O₃ and ZnO, three of them at a mean-value point, the higher cutoff and finer grids changed none by over 4%. In narrower gaps the spin reaches further, and the errors are larger: for Se⁺ in Si, in PBEsol, 512 sites on a mesh changed the nearest Si's coupling by about 20%, and a weaker one by over a factor of two. Each PAW file was tested on a few small radicals or free ions, against all-electron X2C in PySCF in the same functional, with the coupling's operator by our own code. Each isotope below has VASP's error in a for the worst test with s-like spin, and for the worst with pure p or d spin, whose a comes from polarisation alone, where there was such a test. Those errors are percentages of the all-electron HSE06 value, and a positive one lies on the side away from zero. With p or d spin, much of r²SCAN's and PBEsol's difference from HSE06 in a is this error in the core's treatment, so b and the atoms' spins compare the functionals more fairly. The field gradients weren't tested in that way. Quadrupole couplings of B, Zn, Ga, Ge and In may be somewhat off. Searching 61 defects again, with three times the random moves, found a lower state at 7 of their 183 stable charges (4%).", "definitions": "Couplings are for H = S·A·I, with the state's whole spin S, and include the sign of the isotope's magnetic moment. The isotropic part a is the contact term. The axial part b is half of the dipolar principal value of largest size, so an axial tensor has a + 2b along its axis and a − b across it. At g = 2, 28.0 MHz splits a line by 1 mT. Vzz is the electric field gradient's principal value of largest size, and η is |Vxx − Vyy|/|Vzz|. In the methods other than HSE06, b and Vzz are from the principal values whose axes lie nearest to HSE06's. An atom's spin is the net spin, in electrons, of all the space that is nearer to it than to any other atom, so a vacancy's is shared among its neighbours. The parts by angular momentum are those within its PAW sphere, which misses much of a diffuse orbital and can take in some of a neighbour's. Places are in Å from the defect's middle. They and the axes are in the Cartesian frame of the primitive cell below. A small v is a vacancy.", "notes": ["In HSE06 the opposed spins add to -0.83, with up to -0.75 on one atom. If that is a further unpaired electron, and not just polarisation, one determinant isn't a pure spin state, and these couplings lack the projection on to one, which can change them by a third or more."], "structure_in_HSE06": {"in_words": "A 3-fold site of B is empty.", "atoms_as_element_x_y_z_spin": ["N -1.37 0.79 0.00 -0.75", "N -0.01 -1.61 0.00 0.81", "N 1.40 0.83 -0.01 0.81"]}, "spin_on_all_atoms_by_element": {"HSE06": {"B": 0.02, "N": 0.98}, "DD-PBE0": {"B": 0.02, "N": 0.98}, "r²SCAN": {"B": 0.01, "N": 0.99}, "PBEsol": {"B": 0.03, "N": 0.97}}, "isotopes": {"¹⁴N": {"I": "1", "γ/2π_MHz/T": 3.078, "Q_barn": 0.02044, "natural_abundance_percent": 99.632, "tests_on_radicals": {"with s-like spin": {"all_electron_a_in_HSE06_MHz": 127, "VASP's_error_percent": {"HSE06": 2, "r²SCAN": 13, "PBEsol": 5}}, "with pure p spin": {"all_electron_a_in_HSE06_MHz": 26.2, "VASP's_error_percent": {"HSE06": 6, "r²SCAN": 67, "PBEsol": 22}}, "VASP's_error_in_b_in_HSE06_percent": 3}}, "¹¹B": {"I": "3/2", "γ/2π_MHz/T": 13.663, "Q_barn": 0.04059, "natural_abundance_percent": 80.1, "tests_on_radicals": {"with s-like spin": {"all_electron_a_in_HSE06_MHz": 375, "VASP's_error_percent": {"HSE06": 1, "r²SCAN": 2, "PBEsol": 4}}, "with pure p spin": {"all_electron_a_in_HSE06_MHz": -22.0, "VASP's_error_percent": {"HSE06": 99, "r²SCAN": -81, "PBEsol": 5}}, "VASP's_error_in_b_in_HSE06_percent": 2}}}, "about_the_shells": "No symmetry was imposed on the runs. The approximate point group has those of the crystal's operations that keep the nearby atoms within 0.07 Å (0.2 Å in a flexible network, if its bonds match), and the main spins and their couplings within 15%, in HSE06 or on a mesh if one was run. Spins and tensors are averaged over it, since the supercell and its k-point often have less symmetry than the defect. Where they split like nuclei by more than that, the group found is too low. A shell is the nuclei of one element that lie about as far from the defect's middle and whose principal values match within about 5% of the largest, by symmetry or by chance. Its values are their mean, and its place, neighbours and axis are those of one of them. Only the defect's own atoms, those with the most spin and the most strongly coupled are given, and none that lies nearly as close to the defect's image in the next cell. The values are for one frozen structure, whose spin can be gathered on fewer atoms than ESR finds. A real centre that hops or tunnels between like distortions shows their average, and one on another of the host's sites may differ.", "approximate_point_group": "C2v", "shells": [{"nucleus": "¹⁴N", "count": 2, "role": "the one with the most spin in HSE06", "place_Å": "-0.01 -1.61 0.00", "neighbours": "2 B at 1.40 to 1.41 Å", "spin_on_each_atom": {"HSE06": 0.809, "DD-PBE0": 0.812, "r²SCAN": 0.79, "PBEsol": 0.662}, "spin_in_its_sphere_in_HSE06": {"s": 0.036, "p": 0.548}, "isotropic_a_MHz": {"HSE06": 70.9, "DD-PBE0": 71.1, "r²SCAN": 90.7, "PBEsol": 55.2}, "core's_part_of_a_in_HSE06_MHz": -39.1, "axial_b_MHz": {"HSE06": 39.1, "DD-PBE0": 39.3, "r²SCAN": 38.8, "PBEsol": 32.2}, "principal_values_in_HSE06_MHz": [149, 33.8, 29.8], "axis_of_b_in_HSE06": "0.00 1.00 0.00", "quadrupole_coupling_eQVzz/h_MHz": {"HSE06": 4.82, "DD-PBE0": 4.85, "r²SCAN": 4.69, "PBEsol": 4.27}, "η_in_HSE06": 0.27}, {"nucleus": "¹⁴N", "count": 1, "place_Å": "-1.37 0.79 0.00", "from_the_nearest_atom_with_the_most_spin_Å": 2.76, "neighbours": "2 B at 1.41 Å", "spin_on_each_atom": {"HSE06": -0.75, "DD-PBE0": -0.755, "r²SCAN": -0.717, "PBEsol": -0.493}, "spin_in_its_sphere_in_HSE06": {"s": -0.032, "p": -0.51}, "isotropic_a_MHz": {"HSE06": -61.9, "DD-PBE0": -62.3, "r²SCAN": -78.5, "PBEsol": -35.2}, "core's_part_of_a_in_HSE06_MHz": 36.3, "axial_b_MHz": {"HSE06": -36.0, "DD-PBE0": -36.3, "r²SCAN": -35.1, "PBEsol": -23.9}, "principal_values_in_HSE06_MHz": [-134, -28.0, -23.7], "axis_of_b_in_HSE06": "0.87 -0.50 0.00", "quadrupole_coupling_eQVzz/h_MHz": {"HSE06": 5.47, "DD-PBE0": 5.48, "r²SCAN": 5.43, "PBEsol": 5.41}, "η_in_HSE06": 0.29}, {"nucleus": "¹¹B", "count": 2, "place_Å": "1.28 -2.17 0.00", "from_the_nearest_atom_with_the_most_spin_Å": 1.41, "neighbours": "3 N at 1.41 to 1.45 Å", "spin_on_each_atom": {"HSE06": 0.005, "DD-PBE0": 0.005, "r²SCAN": 0.001, "PBEsol": 0.007}, "spin_in_its_sphere_in_HSE06": {"s": -0.002, "p": -0.002}, "isotropic_a_MHz": {"HSE06": -11.7, "DD-PBE0": -11.8, "r²SCAN": -18.1, "PBEsol": -8.22}, "core's_part_of_a_in_HSE06_MHz": 0.49, "axial_b_MHz": {"HSE06": 6.5, "DD-PBE0": 6.53, "r²SCAN": 6.28, "PBEsol": 5.21}, "principal_values_in_HSE06_MHz": [-21.4, -15.1, 1.27], "axis_of_b_in_HSE06": "0.94 -0.34 0.00", "quadrupole_coupling_eQVzz/h_MHz": {"HSE06": 3.46, "DD-PBE0": 3.48, "r²SCAN": 3.49, "PBEsol": 3.16}, "η_in_HSE06": 0.2}, {"nucleus": "¹⁴N", "count": 4, "place_Å": "3.78 0.73 0.00", "from_the_nearest_atom_with_the_most_spin_Å": 2.38, "neighbours": "3 B at 1.44 to 1.45 Å", "spin_on_each_atom": {"HSE06": 0.042, "DD-PBE0": 0.041, "r²SCAN": 0.045, "PBEsol": 0.043}, "spin_in_its_sphere_in_HSE06": {"s": 0.005, "p": 0.032}, "isotropic_a_MHz": {"HSE06": 12.9, "DD-PBE0": 13.0, "r²SCAN": 13.8, "PBEsol": 10.3}, "core's_part_of_a_in_HSE06_MHz": -2.31, "axial_b_MHz": {"HSE06": 2.72, "DD-PBE0": 2.7, "r²SCAN": 2.94, "PBEsol": 2.76}, "principal_values_in_HSE06_MHz": [18.4, 10.2, 10.2], "axis_of_b_in_HSE06": "0.98 0.20 0.00", "quadrupole_coupling_eQVzz/h_MHz": {"HSE06": -0.36, "DD-PBE0": -0.38, "r²SCAN": -0.32, "PBEsol": -0.2}, "η_in_HSE06": 0.98}, {"nucleus": "¹¹B", "count": 2, "place_Å": "-1.29 -2.19 0.00", "from_the_nearest_atom_with_the_most_spin_Å": 1.4, "neighbours": "3 N at 1.40 to 1.45 Å", "spin_on_each_atom": {"HSE06": 0.005, "DD-PBE0": 0.005, "r²SCAN": 0.001, "PBEsol": 0.009}, "spin_in_its_sphere_in_HSE06": {"s": -0.002, "p": -0.003}, "isotropic_a_MHz": {"HSE06": -9.59, "DD-PBE0": -9.67, "r²SCAN": -15.8, "PBEsol": -5.29}, "core's_part_of_a_in_HSE06_MHz": 0.83, "axial_b_MHz": {"HSE06": 7.19, "DD-PBE0": 7.22, "r²SCAN": 6.91, "PBEsol": 5.95}, "principal_values_in_HSE06_MHz": [-18.0, -15.5, 4.78], "axis_of_b_in_HSE06": "0.95 0.32 0.00", "quadrupole_coupling_eQVzz/h_MHz": {"HSE06": 3.5, "DD-PBE0": 3.53, "r²SCAN": 3.54, "PBEsol": 3.21}, "η_in_HSE06": 0.17}, {"nucleus": "¹⁴N", "count": 2, "place_Å": "-3.76 0.72 0.00", "from_the_nearest_atom_with_the_most_spin_Å": 4.42, "neighbours": "3 B at 1.45 to 1.46 Å", "spin_on_each_atom": {"HSE06": -0.039, "DD-PBE0": -0.039, "r²SCAN": -0.042, "PBEsol": -0.035}, "spin_in_its_sphere_in_HSE06": {"s": -0.004, "p": -0.031}, "isotropic_a_MHz": {"HSE06": -11.6, "DD-PBE0": -11.8, "r²SCAN": -12.2, "PBEsol": -7.08}, "core's_part_of_a_in_HSE06_MHz": 2.19, "axial_b_MHz": {"HSE06": -2.48, "DD-PBE0": -2.46, "r²SCAN": -2.66, "PBEsol": -2.2}, "principal_values_in_HSE06_MHz": [-16.6, -9.21, -9.13], "axis_of_b_in_HSE06": "0.98 -0.20 0.00", "quadrupole_coupling_eQVzz/h_MHz": {"HSE06": 0.47, "DD-PBE0": 0.47, "r²SCAN": 0.5, "PBEsol": 0.59}, "η_in_HSE06": 0.78}, {"nucleus": "¹¹B", "count": 2, "place_Å": "-2.52 -0.03 0.00", "from_the_nearest_atom_with_the_most_spin_Å": 2.96, "neighbours": "3 N at 1.41 to 1.46 Å", "spin_on_each_atom": {"HSE06": -0.006, "DD-PBE0": -0.006, "r²SCAN": -0.001, "PBEsol": -0.006}, "spin_in_its_sphere_in_HSE06": {"s": 0.001, "p": 0.002}, "isotropic_a_MHz": {"HSE06": 8.06, "DD-PBE0": 8.11, "r²SCAN": 13.8, "PBEsol": 4.39}, "core's_part_of_a_in_HSE06_MHz": -0.57, "axial_b_MHz": {"HSE06": -6.3, "DD-PBE0": -6.36, "r²SCAN": -5.89, "PBEsol": -3.97}, "principal_values_in_HSE06_MHz": [14.9, 13.8, -4.54], "axis_of_b_in_HSE06": "0.72 0.70 0.00", "quadrupole_coupling_eQVzz/h_MHz": {"HSE06": 3.47, "DD-PBE0": 3.49, "r²SCAN": 3.5, "PBEsol": 3.16}, "η_in_HSE06": 0.21}, {"nucleus": "¹¹B", "count": 2, "place_Å": "5.03 0.00 0.00", "from_the_nearest_atom_with_the_most_spin_Å": 3.72, "neighbours": "3 N at 1.44 to 1.45 Å", "spin_on_each_atom": {"HSE06": 0.007, "DD-PBE0": 0.007, "r²SCAN": 0.008, "PBEsol": 0.007}, "spin_in_its_sphere_in_HSE06": {"s": 0.002, "p": 0.005}, "isotropic_a_MHz": {"HSE06": 8.67, "DD-PBE0": 8.68, "r²SCAN": 9.22, "PBEsol": 7.56}, "core's_part_of_a_in_HSE06_MHz": -0.62, "axial_b_MHz": {"HSE06": 1.38, "DD-PBE0": 1.37, "r²SCAN": 1.51, "PBEsol": 1.37}, "principal_values_in_HSE06_MHz": [11.4, 7.55, 7.03], "axis_of_b_in_HSE06": "0.89 -0.45 0.00", "quadrupole_coupling_eQVzz/h_MHz": {"HSE06": 3.7, "DD-PBE0": 3.72, "r²SCAN": 3.72, "PBEsol": 3.41}, "η_in_HSE06": 0.03}], "agreement_between_methods": {"about": "Each is against HSE06. The overlap is 1 − Σ|s − s′|/Σ(|s| + |s′|) over all atoms, and is 1 where their spins are the same. The counts and the mean are over the shells above that have a principal value of 5 MHz or more in HSE06, and the mean is of the changes' sizes, in the principal value whose axis lies nearest to that of HSE06's largest. DD-PBE0 has nearly HSE06's share of exact exchange in this host, so their agreement is little test.", "DD-PBE0": {"overlap_of_the_atoms'_spins": 1.0, "shells_with_the_same_sign_of_a": "8 of 8", "same_strongest_shell": true, "mean_change_in_the_largest_principal_value_percent": 0}, "r²SCAN": {"overlap_of_the_atoms'_spins": 0.97, "shells_with_the_same_sign_of_a": "8 of 8", "same_strongest_shell": true, "mean_change_in_the_largest_principal_value_percent": 17}, "PBEsol": {"overlap_of_the_atoms'_spins": 0.88, "shells_with_the_same_sign_of_a": "8 of 8", "same_strongest_shell": true, "mean_change_in_the_largest_principal_value_percent": 25}}, "host_crystal": {"space_group": "P6_3/mmc", "primitive_cell_Å": ["2.5040 0.0000 0.0000", "-1.2520 2.1685 0.0000", "0.0000 0.0000 6.6610"], "supercell_matrix": [[-2, 3, -1], [-2, 3, 1], [5, 3, -1]], "nearest_image_Å": 12.8}, "run_times": ["a rough start in PBEsol or PBEsol+U, an HSE06 relaxation, and the couplings in HSE06 and then in the three other methods, in VASP (167 atoms): 1,604 s on 16 vCPUs (AMD EPYC)."]}